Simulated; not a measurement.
{"formula": "MnAlSiO5", "space_group": "Pnnm", "property": "orbital make-up of the electronic states", "method": {"name": "r²SCAN+U (U = 1.7 eV on Mn), with Löwdin's projections of the states", "program": "our DFT code", "known_error": "In our tests on eleven compounds of Cr to Ni, VASP's U, which acts on other orbitals than our DFT code's, gave the d states 1 to 9 points more of the valence edge, in one made the lowest empty state another band's, and moved the d states' centre up by up to 0.4 eV and the anion's p down by up to 0.6 in the five where those were compared, while another choice of orbitals often changes a share by 10 to 60% of itself."}, "notes": ["Our DFT code projects the states on free atoms' orbitals, made orthogonal by Löwdin's method, and our own script averages over energy, so counts and shares are approximate.", "A shell's centre is the mean energy of the middle 80% of its filled states, over all its element's atoms, and its marks are the means around their 10% and 90% points. Its count includes its share of the bonds, so a formally empty shell has one too.", "What a shell has below the lowest energy that is counted, as in the 2s bands of N, O and F, is left out, so its count can be short.", "Energies are from the valence-band top, and states are counted down to −12 eV. A shell may have gaps between its marks, so its centre is a mean and needn't be a level. Weight in a distant band can pull a mark far out, and the centre too.", "The U lowers the filled states of the shell that it acts on and raises the empty ones, so these figures depend on its size.", "The shares of the highest filled and the lowest empty state are means over any states that are degenerate with them. Those within 0.3 eV can differ, since a flatter band nearby can outweigh that state.", "The rest of the states lies in shells that aren't named, such as most elements' outer s, or in no orbital, as between the atoms. Most metals' empty p shells aren't projected on, so their neighbours' counts and shares take in part of that weight.", "The remaining notes are on the crystal's structure and ground state.", "In our tests on oxides, the gap in r²SCAN with a U missed measured ones by 0.5 eV on average, and was about as often too wide as too narrow.", "r²SCAN+U can choose the wrong magnetic order, or give one to a crystal that really has none."], "caution": "The crystal's structure or ground state is in some doubt; see the notes after the results.", "structure": {"cell": {"a": 8.027, "b": 8.114, "c": 5.65}, "sites": [["Mn", "4e", 0, 0, 0.2434], ["Al", "4g", 0.1233, 0.3637, 0], ["Si", "4g", 0.2511, 0.7444, 0], ["O", "4g", 0.0736, 0.1388, 0], ["O", "4g", 0.1052, 0.6012, 0], ["O", "4g", 0.4257, 0.6386, 0], ["O", "8h", 0.2489, 0.8557, 0.2382]], "relaxed_in": "r²SCAN+U (U = 1.7 eV on Mn)", "starting_structure": "a calculated one from the Materials Project"}, "values": {"filled_shells": {"Mn 3d": {"electrons_per_atom": 4.9, "centre_eV": -3.43, "lower_mark_eV": -6.0, "upper_mark_eV": -0.7}, "Al 3p": {"electrons_per_atom": 0.7, "centre_eV": -4.77, "lower_mark_eV": -6.9, "upper_mark_eV": -2.5}, "Si 3p": {"electrons_per_atom": 0.9, "centre_eV": -5.27, "lower_mark_eV": -6.9, "upper_mark_eV": -2.9}, "O 2p": {"electrons_per_atom": 5.2, "centre_eV": -3.67, "lower_mark_eV": -6.7, "upper_mark_eV": -1.3}}, "shares_within_0.3_eV_of_the_valence_band_top_percent": {"O 2p": 49, "Mn 3d": 45, "Si 3p": 1, "the rest": 5}, "shares_within_0.3_eV_of_the_conduction_band_bottom_percent": {"Mn 3d": 56, "O 2p": 36, "Al 3p": 1, "Si 3p": 1, "the rest": 7}, "shares_of_the_highest_filled_state_percent": {"O 2p": 51, "Mn 3d": 45, "the rest": 4}, "shares_of_the_lowest_empty_state_percent": {"Mn 3d": 56, "O 2p": 34, "Al 3p": 1, "Si 3p": 1, "the rest": 8}}, "ground_state": {"method": "r²SCAN+U", "program": "our DFT code", "energy_above_hull_meV_per_atom": 0, "magnetic_order": "antiferromagnetic"}, "notes_on_the_results": {"notes": ["The remaining notes are on the crystal's structure and ground state.", "The electrons with a U may settle in several states, and this is the lowest that a search found in this cell."]}, "run_times": {"this_property": ["Our DFT code, r²SCAN+U single point with density of states (32 atoms, 45 k-points, 490-point k-mesh for the density of states, spin-polarised): 2.8 min on 16 vCPUs (AMD EPYC)."]}}